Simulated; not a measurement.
{"step": "Al(CH3CH(CH2)CH3)2* + RuF5* → Al(CH3CH(CH2)CH3)2F* + RuF4*", "abbreviations": {"CH3CH(CH2)CH3": "isobutyl, C4H9"}, "face": "RuAl(100)", "about": "Part of a network of reactions for the thermal atomic layer deposition of RuAl on itself. The slab was cut from the crystal at rev-vdW-DF2's lattice (a = 2.993 Å), and is 8.8 Å thick, with its lowest 57% of atoms held and Al outermost. In rev-vdW-DF2 it had the lowest surface energy of 8 endings of 5 low-index faces that aren't polar, each in its smallest cell, at chemical potentials midway between those of the film's equilibria with its two neighbouring solids. In rev-vdW-DF2's tests of this slab with Cl, CO and an adatom, a finer k-mesh than the energies' moved an energy of adsorption by up to 0.02 eV (0.9%), a wider cell (where the site was the same) by 0.02 eV (0.9%), and more held layers by 0.02 eV (1.2%), where the percentages are of those energies' mean size.", "method": "Plane-wave PAW DFT in our DFT code. rev-vdW-DF2 made the structures and vibrations, from starts that learned potentials proposed, and r²SCAN+rVV10, optB88-vdW and RPBE are single points on those structures. optB88-vdW is close kin to rev-vdW-DF2, so their agreement shows little, and RPBE has no dispersion, so it binds large fragments too weakly. A star marks what is adsorbed. Each fragment is alone in its cell on a clean face, where a film that grows is crowded and rough. Energies are electronic, with no zero-point energy unless they say so. The slab is Al72Ru54, with its lowest 72 atoms held, in a cell of 1.61 nm² by 27.5 Å, with a dipole correction. Its k-mesh is 2×2 shifted for structures and 3×3 for energies, which are extrapolated from a Gaussian smearing of 0.2 eV. Each energy had a search for lower electronic states. rev-vdW-DF2's also tested for a magnet, and the other methods have spin only where it found one. Wavenumbers are with the slab held still, so by the reduced mass the stretch of a bond to one of its atoms is too low, by up to about half where that atom is much the lighter. Reactants and products are each at their lowest found, and apart, from runs that aren't among those timed here. For a metal complex that any cycle doses, a whole silane, H2, O2, O3 and N2O, that is only among the forms in which it lands from the gas. Atoms count as bonded within 1.22 times the sum of their covalent radii plus 0.1 Å, and hollows of different stacking aren't told apart.", "search": "The learned potential PET-MAD began 18 scans and 40 guesses with the bonds half made, and refined the lowest, which it also tried at 24 other places. Another learned potential climbed from 32 copies of the lowest tops. DFT tried 3 of the lowest paths, and a lower one may exist. Moves between sites and conformers are taken to be faster than the step. One calculator jumped between all these structures, which is the likely cause of any warning on its trajectory's energy.", "known_errors": ["Against 15 barriers of small molecules on Ru, Rh, Ir and NiAl, derived from measurements (three are those of functionals that match molecular beams, one of them RPBE), the mean absolute error was 0.41 eV (46% of the mean size) in rev-vdW-DF2, 0.50 (55%) in r²SCAN+rVV10, 0.35 (39%) in optB88-vdW and 0.16 (18%) in RPBE. On average rev-vdW-DF2 put the 7 from the gas 0.56 eV (77%) too low, the 5 splittings on the surface 0.29 eV (31%) too low and the 3 recombinations 0.28 eV (22%) too high. In rev-vdW-DF2, 29 differences between them of over 0.2 eV (0.87 on average) were 58% off, and 86% had the right sign. So rev-vdW-DF2 missed our pass mark (0.2 eV and 25%, with differences under 50% off and 85% right in sign). RPBE met it. Trends between faces are barely tested. No measured case had a halogen, a precursor or a large ligand, or was on Mo or a silicide.", "In all 26 whole reactions that were checked against tabulated enthalpies (of metal halides, carbonyls and RuO₄), all four methods put the way from the gaseous precursor to the film too far uphill, by a mean 1.6 to 1.9 eV a molecule (47% to 57% of the mean size). Their spread doesn't show this error, and how it's shared among the steps is unknown.", "A random 162 steps were searched again on PET-MAD alone, about three times as hard and from another seed. In rev-vdW-DF2 its top was over 0.1 eV lower (about 14% of a typical barrier) in 24, and that much higher in 11. Only 10 of the lower ones were converged saddles that lead to the products, and those were at most 0.5 eV lower.", "As a test of the program alone, VASP made r²SCAN+rVV10 single points on the same structures for 1099 steps of smaller fragments without spin. Its barriers differed from our DFT code's by a mean 0.004 eV (0.6% of their mean size), and by at most 0.03."], "outcome": "On the lowest proposed path DFT couldn't converge this step's saddle, so the barrier is only an estimate, which may be too high or too low. The top is no stationary point: DFT relaxed it with its reacting coordinates held where PET-MAD's path was highest, and with springs on any other bond within the adsorbate that was about to part. ", "reaction_energy_eV": {"rev-vdW-DF2": -2.59, "r²SCAN+rVV10": -2.79, "optB88-vdW": -2.63, "RPBE": -2.44, "range": "0.35 eV, 13% of their mean size (0.20 eV without RPBE)", "signs": "agree"}, "in_rev-vdW-DF2": {"apart": {"Al(CH3CH(CH2)CH3)2*": "Al to 4 Al and 1 Ru; C to 1 Al", "RuF5*": "Ru to 4 Al and 1 Ru; F to 1 Al (×4)", "Al(CH3CH(CH2)CH3)2F*": "Al to 4 Al and 1 Ru; C to 1 Al; F to 1 Al", "RuF4*": "Ru to 4 Al and 1 Ru; F to 1 Al (×4)"}, "at_the_top": {"bonds_to_the_slab_Å": {"Al1–Ru(s)": [2.51], "Al1–Al(s)": [2.6, 2.85, 2.88, 3.0], "C15–Al(s)": [2.32], "Ru28–Al(s)": [2.5, 2.68, 2.77, 2.89], "Ru28–Ru(s)": [3.05], "F29–Al(s)": [1.77], "F30–Al(s)": [1.75], "F31–Al(s)": [1.78], "F33–Al(s)": [1.85, 2.25]}, "own_bonds_Å": {"Al1–C2": 2.0, "C2–C5": 1.55, "C5–C7": 1.53, "C5–C11": 1.53, "Al1–C15": 2.11, "C15–C18": 1.54, "C18–C20": 1.53, "C18–C24": 1.53, "Ru28–F29": 2.15, "Ru28–F30": 2.28, "Ru28–F31": 2.15, "Ru28–F32": 1.92}, "bader_charge_e": -3.2, "bader_charges_e": {"Al1": 1.95, "C2": -0.68, "C5": 0.09, "C7": 0.02, "C11": 0.01, "C15": -0.85, "C18": 0.08, "C20": 0.02, "C24": 0.02, "Ru28": 0.44, "F29": -0.83, "F30": -0.86, "F31": -0.82, "F32": -0.61, "F33": -0.93}, "work_function_eV": {"clean": 3.39, "with_it": 4.38}, "d_band_centre_of_the_bonded_atoms_when_clean_eV": -1.23, "moment_of_the_cell_μB": 1.43, "largest_move_of_a_slab_atom_Å": 0.49}}, "notes": ["Whatever has over nine atoms other than H is in a wider cell than the rest. Each energy is taken against its own cell's clean slab."], "notes_on_the_results": {"doubts": ["The minimum just before the top, with the reactants side by side, lies 0.17 eV below them apart, so the barrier from there is that much higher."]}, "run_times": ["a search for a fragment's poses with the learned potential PET-MAD (153 atoms): 1,683 s on 16 vCPUs (Intel Xeon).", "a search for a step's saddles with the learned potential PET-MAD (159 atoms): 3,845 s on 16 vCPUs (Intel Xeon).", "rev-vdW-DF2 search for a saddle and its ends in our DFT code, with the learned potential PET-MAD choosing the steps (159 atoms): 28,199 s on 16 vCPUs (Intel Xeon).", "rev-vdW-DF2 relaxation of a slab in our DFT code (126 atoms): 84 s on 16 vCPUs (AMD EPYC).", "rev-vdW-DF2 single point on a slab in our DFT code, with a search for lower electronic states, 2 runs (126 atoms): 52 to 442 s each on 16 vCPUs (AMD EPYC).", "r²SCAN+rVV10 single point on a slab in our DFT code, with a search for lower electronic states (126 atoms): 325 s on 16 vCPUs (AMD EPYC).", "optB88-vdW single point on a slab in our DFT code, with a search for lower electronic states (126 atoms): 91 s on 16 vCPUs (AMD EPYC).", "RPBE single point on a slab in our DFT code, with a search for lower electronic states (126 atoms): 63 s on 16 vCPUs (AMD EPYC).", "searches for saddles and their ends with a learned potential, and not DFT (159 atoms): 54 s on one shared H100.", "rev-vdW-DF2 single point on a slab in our DFT code, with a search for lower electronic states (159 atoms): 456 s on 32 vCPUs (AMD EPYC).", "r²SCAN+rVV10 single point on a slab in our DFT code, with a search for lower electronic states (159 atoms): 560 s on 32 vCPUs (AMD EPYC).", "optB88-vdW single point on a slab in our DFT code, with a search for lower electronic states (159 atoms): 261 s on 32 vCPUs (AMD EPYC).", "RPBE single point on a slab in our DFT code, with a search for lower electronic states (159 atoms): 352 s on 32 vCPUs (Intel Xeon).", "rev-vdW-DF2 force constants of an adsorbate by finite differences in our DFT code, 6 runs (159 atoms): 1,616 to 4,089 s each on 16 vCPUs (AMD EPYC, Intel Xeon)."]}